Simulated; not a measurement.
{"formula": "Ga3AlAs4", "space_group": "P-43m", "property": "orbital make-up of the electronic states", "method": {"name": "r²SCAN, with Löwdin's projections of the states", "program": "our DFT code", "known_error": "In our tests on 61 crystals, our DFT code and VASP agreed within 0.05 eV on a centre and 1 point on a share nine times in ten, but another choice of orbitals often changes a share by 10 to 60% of itself, and typically moves a centre by 0.1 eV, or by 0.3 for an early metal's d and 0.7 for a metal's p."}, "notes": ["Our DFT code projects the states on free atoms' orbitals, made orthogonal by Löwdin's method, and our own script averages over energy, so counts and shares are approximate.", "A shell's centre is the mean energy of the middle 80% of its filled states, over all its element's atoms, and its marks are the means around their 10% and 90% points. Its count includes its share of the bonds, so a formally empty shell has one too.", "Energies are from the valence-band top, and states are counted down to −17 eV. A shell may have gaps between its marks, so its centre is a mean and needn't be a level. Weight in a distant band can pull a mark far out, and the centre too.", "The shares of the highest filled and the lowest empty state are means over any states that are degenerate with them. Those within 0.3 eV can differ, since a flatter band nearby can outweigh that state.", "The rest of the states lies in shells that aren't named, such as most elements' outer s, or in no orbital, as between the atoms.", "The remaining notes are on the crystal's structure and ground state.", "The gap in r²SCAN is typically 20 to 30% too narrow, by our tests."], "values": {"filled_shells": {"Ga 4s": {"electrons_per_atom": 1.1, "centre_eV": -6.88, "lower_mark_eV": -11.8, "upper_mark_eV": -3.7}, "Ga 4p": {"electrons_per_atom": 1.8, "centre_eV": null, "lower_mark_eV": null, "upper_mark_eV": -1.2}, "Al 3p": {"electrons_per_atom": 1.7, "centre_eV": null, "lower_mark_eV": null, "upper_mark_eV": -1.3}, "As 4s": {"electrons_per_atom": 1.4, "centre_eV": -10.93, "lower_mark_eV": -12.3, "upper_mark_eV": -6.9}, "As 4p": {"electrons_per_atom": 3.7, "centre_eV": -2.89, "lower_mark_eV": -6.2, "upper_mark_eV": -1.0}}, "shares_within_0.3_eV_of_the_valence_band_top_percent": {"As 4p": 83, "Ga 4p": 12, "Al 3p": 2, "the rest": 2}, "shares_within_0.3_eV_of_the_conduction_band_bottom_percent": {"Ga 4s": 38, "As 4s": 25, "Ga 4p": 14, "As 4p": 12, "Al 3p": 7, "the rest": 5}, "shares_of_the_highest_filled_state_percent": {"As 4p": 87, "Ga 4p": 10, "Al 3p": 1, "the rest": 2}, "shares_of_the_lowest_empty_state_percent": {"Ga 4s": 51, "As 4s": 36, "As 4p": 6, "the rest": 7}}, "structure": {"cell": {"a": 5.671}, "sites": [["Ga", "3c", 0, 0.5, 0.5], ["Al", "1a", 0, 0, 0], ["As", "4e", 0.2498, 0.2498, 0.2498]], "relaxed_in": "r²SCAN", "starting_structure": "an ordered model of a disordered alloy, made by putting other elements into a structure from the Materials Project or the Crystallography Open Database and relaxing it with the learned potential PET-OMat"}, "ground_state": {"method": "r²SCAN", "program": "our DFT code", "energy_above_hull_meV_per_atom": 3, "magnetic_order": "none"}, "notes_on_the_results": {"notes": ["Part of Ga 4p lies far down, among the s bands, which pull its lower mark down to −11.2 eV, and can pull its centre too, which comes out at −4.37 eV, so neither is given as a value.", "Part of Al 3p lies far down, among the s bands, which pull its lower mark down to −11.4 eV, and can pull its centre too, which comes out at −4.58 eV, so neither is given as a value."]}, "run_times": {"this_property": ["Our DFT code, r²SCAN single point with density of states (8 atoms, 5×5×5 k-mesh, 10×10×10 k-mesh for the density of states): 24 s on 4 vCPUs (AMD EPYC)."]}}